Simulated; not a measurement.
{"material": "amorphous SiO₂/largely crystalline HfO₂ with an oxide layer of 75% Ca and 25% Nb", "family": "dipole layers between amorphous silica and largely crystalline hafnia", "design": {"dopant": "Nb", "codopant": "Ca", "share": 75}, "added_cations_1e14_per_cm2": {"Ca": 5.44, "Nb": 1.81}, "method": "Learned potentials made this structure. NEP89 quenched the two films, and PET-MAD relaxed them, and then, with every mass set to 25 u, melted the middle of the stack at 5000 K, held it at 3200 K for 4.5 ps, cooled it to 1400 K in 9 ps and then to 100 K, and relaxed it. r²SCAN at 500 eV (PAW, Γ point, dipole correction) then relaxed it for up to 12 steps, towards 0.12 eV/Å. Atoms tagged 0 stayed where the potentials put them, and those tagged 2 moved as one body. The undoped stacks' and crystalline oxides' values were calculated beforehand in the DFT code, with the same PAW files. A threshold shift is the vacuum step of a blank, which is the same stack with a layer of HfO₂, less this stack's.", "check_against_measurements": "This method missed its check: for six elements, differences between mean shifts were 0.32 V off, where 0.25 was allowed and predicting no change gives 0.44. That supports a large change's direction, and not its size. The other quantities are unchecked. No measured shift was compared for Ca. No measured shift was compared for Nb.", "limits": "There is no silicon channel, gate metal or fixed charge, and the layer was put at the interface by hand. The potentials have no explicit long-range electrostatics. PET-MAD's energies favour large dipoles more than r²SCAN's do, so it probably exaggerates differences between layers. The slab's free faces can set its gap. The melt's height is fixed by an assumed volume for each oxide, which the added thickness mostly repeats.", "note": "This is one small glass. Its step scatters from glass to glass by 0.6 to 1.2 V, depending on the layer, so only the mean of many is a prediction. A state's shares are as the DFT code divides it among the atoms, and another division would give other shares.", "zero_of_the_shifts": "The blank only adds HfO₂ to HfO₂, which should shift nothing, yet its vacuum step lies 0.26 ± 0.05 V from that of the stack with no layer, for an unknown cause. So the zero of these shifts is unsure by about that much, and those from the blank were mostly more negative than the measured ones.", "threshold_shift_of_all_cells_V": {"mean": -0.777, "standard_error": 0.077, "cells": 128, "mean_from_the_stack_with_no_layer": -0.513}, "r2SCAN": {"vacuum_step_hafnia_less_silica_eV": -1.043, "slab_gap_eV": 3.518, "highest_filled_state_shares": {"Si": 0.03, "O": 0.92, "Hf": 0.01, "Ca": 0.04, "Nb": 0.0}, "lowest_empty_state_shares": {"Si": 0.02, "O": 0.32, "Hf": 0.04, "Ca": 0.01, "Nb": 0.6}, "threshold_shift_V": -0.932, "largest_force_left_eV_per_angstrom": 0.067, "dopants": {"Ca": {"effective_coordination_number": 4.68, "oxygen_bond_angstrom": 2.329, "share_of_its_oxygens_on_Si": 0.67, "share_of_its_oxygens_on_Hf": 0.42}, "Nb": {"effective_coordination_number": 4.53, "oxygen_bond_angstrom": 1.905, "share_of_its_oxygens_on_Si": 0.5, "share_of_its_oxygens_on_Hf": 0.4}}, "Si_O_Si_bridges": 39, "oxygens_on_one_Si": 19, "O_O_bonds": 0}, "structure_from_the_learned_potentials": {"cell_angstrom": [10.5, 10.5, 29.0], "elements": "Si Si O O O Si O Si Si O O Si O O Si O O O O O O Si O O Si Si Si Si O O O Si O O O O Si O Si O O O O O Si O O O Si O O Si O Si O O Si O O O Si O Si O O O O O Si O Si O O O O Hf O Hf O Hf O O Hf O Hf Hf O O Hf O O O Hf O Hf O Hf O O O Hf O Hf O Hf Hf O Hf O O O O O O O O O O O O Hf O O O O Hf Hf O O Hf O O O Hf Hf Hf O Hf O O Hf O O O O Ca Ca O O Ca Nb Ca O Ca O O O O Ca O Nb O O", "tags": "0110110001000111101101101011110110011101111111001001001110100000110001002121111122221222211212122111112211122121112121212212121212222122211122111111111111111111111", "positions_angstrom": [[5.265, 9.789, 6.268], [7.416, 5.854, 9.25], [1.313, 8.124, 11.641], [4.364, 3.748, 6.673], [8.588, 5.578, 10.342], [1.692, 6.574, 11.973], [2.082, 4.79, 7.324], [4.171, 7.804, 8.282], [0.012, 1.104, 6.995], [3.889, 10.128, 18.276], [4.382, 6.175, 8.001], [0.307, 8.926, 6.004], [2.952, 1.602, 7.478], [1.832, 7.779, 16.477], [8.546, 8.827, 11.183], [7.681, 2.402, 12.956], [7.882, 5.039, 12.811], [5.263, 8.869, 7.646], [9.497, 3.453, 11.26], [7.32, 9.816, 10.913], [6.665, 4.502, 8.794], [4.012, 0.09, 16.642], [1.773, 2.936, 9.197], [0.81, 10.486, 6.107], [9.706, 2.56, 15.152], [8.231, 9.89, 6.241], [0.698, 9.381, 12.479], [7.13, 6.466, 12.808], [3.214, 6.233, 11.595], [4.365, 0.524, 12.145], [0.596, 0.721, 8.493], [8.652, 3.625, 12.719], [2.78, 3.977, 15.953], [3.448, 6.298, 5.632], [4.139, 8.991, 5.342], [8.062, 7.648, 12.203], [2.889, 1.076, 11.799], [6.33, 2.778, 10.893], [2.056, 1.378, 8.811], [2.522, 0.619, 16.368], [9.248, 8.255, 9.832], [1.654, 0.174, 12.422], [6.247, 6.738, 9.898], [7.531, 1.587, 17.891], [9.982, 4.78, 10.362], [2.858, 2.564, 12.424], [1.498, 8.148, 5.213], [10.365, 4.466, 8.8], [4.163, 4.774, 16.195], [6.758, 9.815, 5.582], [2.825, 8.132, 7.423], [5.685, 3.57, 9.685], [8.307, 6.558, 8.093], [2.994, 7.885, 5.816], [4.115, 7.778, 9.917], [2.726, 0.776, 10.141], [4.712, 6.259, 10.738], [8.932, 0.849, 6.632], [9.73, 9.765, 11.845], [9.318, 9.075, 5.314], [3.603, 5.219, 6.893], [0.397, 2.699, 6.885], [4.455, 2.186, 7.28], [5.073, 0.924, 6.443], [4.608, 4.663, 10.27], [0.666, 5.554, 11.151], [5.297, 2.321, 8.679], [10.45, 8.149, 7.422], [1.056, 3.74, 7.994], [5.618, 6.447, 12.178], [9.045, 8.014, 8.252], [8.076, 9.159, 7.674], [2.117, 5.614, 23.727], [0.347, 9.713, 18.076], [9.113, 5.614, 23.724], [9.202, 8.427, 18.249], [6.3, 7.328, 16.84], [4.058, 5.689, 19.634], [3.627, 7.554, 18.957], [7.345, 0.445, 19.613], [9.106, 2.804, 23.783], [2.112, 0.363, 23.733], [0.364, 1.655, 23.361], [0.368, 0.402, 21.778], [9.044, 2.964, 18.266], [9.119, 9.493, 22.264], [9.118, 0.365, 23.735], [0.363, 3.128, 21.975], [3.865, 6.904, 23.36], [1.404, 6.323, 13.57], [5.925, 6.895, 19.553], [5.614, 8.054, 23.787], [7.299, 5.455, 19.663], [5.61, 0.363, 23.72], [2.053, 8.601, 18.372], [7.373, 0.396, 21.777], [2.116, 4.241, 22.256], [9.126, 4.404, 20.1], [2.204, 4.862, 20.08], [0.811, 2.529, 15.53], [5.779, 2.601, 17.582], [5.689, 9.647, 20.136], [9.11, 4.239, 22.258], [7.351, 5.65, 21.778], [0.354, 5.459, 19.575], [3.727, 1.034, 19.739], [0.501, 8.924, 14.02], [5.608, 4.244, 22.26], [2.117, 2.806, 23.784], [8.709, 6.526, 18.617], [2.115, 8.056, 23.786], [1.888, 1.855, 19.542], [3.774, 2.435, 18.102], [5.654, 1.685, 19.571], [7.369, 8.374, 21.975], [8.84, 3.395, 16.243], [5.61, 5.612, 23.738], [9.155, 9.592, 20.076], [3.853, 0.394, 21.772], [9.85, 3.577, 13.813], [5.616, 9.485, 22.256], [5.607, 2.804, 23.784], [0.653, 7.333, 19.021], [3.866, 8.37, 21.967], [7.384, 9.368, 18.209], [3.86, 1.654, 23.354], [1.814, 2.664, 17.339], [3.862, 3.118, 21.959], [5.556, 4.429, 20.187], [7.364, 6.903, 23.362], [0.368, 8.374, 21.965], [0.369, 5.651, 21.773], [7.357, 3.124, 21.965], [0.282, 0.59, 19.626], [0.368, 6.908, 23.356], [2.116, 9.492, 22.258], [3.869, 5.647, 21.776], [5.502, 8.482, 18.398], [9.061, 1.684, 19.916], [4.462, 9.012, 16.339], [7.36, 1.657, 23.356], [9.12, 8.054, 23.787], [4.227, 5.158, 17.761], [7.24, 4.168, 18.128], [5.234, 8.696, 13.779], [5.351, 2.432, 12.89], [7.947, 5.556, 16.204], [2.064, 9.795, 20.106], [10.18, 5.776, 15.617], [5.27, 9.141, 11.566], [5.314, 7.59, 15.173], [0.318, 10.483, 15.812], [4.146, 6.089, 15.191], [8.1, 1.388, 11.01], [9.254, 1.083, 14.88], [9.625, 8.272, 16.269], [5.485, 3.867, 15.916], [6.942, 6.702, 14.414], [1.688, 3.899, 13.89], [0.033, 1.624, 17.787], [0.518, 7.291, 15.243], [5.252, 1.046, 16.349], [0.451, 4.121, 18.112]]}, "structure_after_r2SCAN": {"cell_angstrom": [10.5, 10.5, 29.0], "elements": "Si Si O O O Si O Si Si O O Si O O Si O O O O O O Si O O Si Si Si Si O O O Si O O O O Si O Si O O O O O Si O O O Si O O Si O Si O O Si O O O Si O Si O O O O O Si O Si O O O O Hf O Hf O Hf O O Hf O Hf Hf O O Hf O O O Hf O Hf O Hf O O O Hf O Hf O Hf Hf O Hf O O O O O O O O O O O O Hf O O O O Hf Hf O O Hf O O O Hf Hf Hf O Hf O O Hf O O O O Ca Ca O O Ca Nb Ca O Ca O O O O Ca O Nb O O", "tags": "0110110001000111101101101011110110011101111111001001001110100000110001002121111122221222211212122111112211122121112121212212121212222122211122111111111111111111111", "positions_angstrom": [[5.265, 9.789, 6.268], [7.441, 5.835, 9.251], [1.41, 8.074, 11.595], [4.364, 3.748, 6.673], [8.61, 5.541, 10.341], [1.778, 6.528, 11.931], [2.082, 4.79, 7.324], [4.171, 7.804, 8.282], [0.012, 1.104, 6.995], [4.225, 10.034, 18.246], [4.382, 6.175, 8.001], [0.307, 8.926, 6.004], [2.952, 1.602, 7.478], [2.1, 7.659, 16.425], [8.643, 8.772, 11.214], [7.849, 2.25, 12.883], [8.004, 4.902, 12.799], [5.263, 8.869, 7.646], [9.591, 3.4, 11.209], [7.424, 9.774, 10.961], [6.665, 4.502, 8.794], [4.299, -0.027, 16.612], [1.766, 2.932, 9.198], [0.81, 10.486, 6.107], [9.957, 2.446, 15.101], [8.231, 9.89, 6.241], [0.821, 9.313, 12.472], [7.263, 6.342, 12.783], [3.304, 6.198, 11.579], [4.467, 0.43, 12.074], [0.596, 0.721, 8.493], [8.796, 3.5, 12.694], [3.101, 3.807, 15.88], [3.448, 6.298, 5.632], [4.139, 8.991, 5.342], [8.182, 7.54, 12.176], [2.995, 1.013, 11.767], [6.407, 2.746, 10.872], [2.056, 1.378, 8.811], [2.805, 0.524, 16.363], [9.295, 8.242, 9.822], [1.767, 0.113, 12.408], [6.28, 6.728, 9.903], [7.866, 1.444, 17.848], [10.019, 4.766, 10.358], [3.004, 2.488, 12.415], [1.498, 8.148, 5.213], [10.365, 4.466, 8.8], [4.454, 4.649, 16.147], [6.758, 9.815, 5.582], [2.825, 8.132, 7.423], [5.719, 3.543, 9.691], [8.307, 6.558, 8.093], [2.994, 7.885, 5.816], [4.16, 7.763, 9.914], [2.758, 0.767, 10.116], [4.787, 6.21, 10.737], [8.932, 0.849, 6.632], [9.837, 9.676, 11.884], [9.318, 9.075, 5.314], [3.603, 5.219, 6.893], [0.397, 2.699, 6.885], [4.455, 2.186, 7.28], [5.073, 0.924, 6.443], [4.642, 4.623, 10.267], [0.72, 5.536, 11.123], [5.297, 2.321, 8.679], [10.45, 8.149, 7.422], [1.056, 3.74, 7.994], [5.738, 6.313, 12.178], [9.045, 8.014, 8.252], [8.076, 9.159, 7.674], [2.455, 5.488, 23.684], [0.665, 9.578, 18.038], [9.451, 5.488, 23.68], [9.526, 8.288, 18.231], [6.564, 7.229, 16.789], [4.379, 5.57, 19.59], [3.944, 7.445, 18.946], [7.68, 0.312, 19.57], [9.444, 2.678, 23.74], [2.45, 0.237, 23.69], [0.702, 1.529, 23.318], [0.706, 0.276, 21.734], [9.375, 2.834, 18.23], [9.457, 9.367, 22.22], [9.456, 0.239, 23.691], [0.701, 3.002, 21.931], [4.203, 6.778, 23.316], [1.541, 6.247, 13.523], [6.256, 6.763, 19.489], [5.952, 7.927, 23.743], [7.625, 5.321, 19.624], [5.948, 0.237, 23.676], [2.372, 8.467, 18.316], [7.71, 0.27, 21.734], [2.454, 4.115, 22.212], [9.457, 4.271, 20.055], [2.533, 4.732, 20.041], [1.064, 2.44, 15.468], [6.113, 2.457, 17.53], [6.014, 9.528, 20.1], [9.448, 4.113, 22.214], [7.689, 5.524, 21.734], [0.685, 5.321, 19.527], [4.06, 0.928, 19.706], [0.702, 8.827, 14.01], [5.946, 4.117, 22.216], [2.455, 2.68, 23.74], [9.04, 6.384, 18.575], [2.453, 7.93, 23.742], [2.212, 1.735, 19.487], [4.109, 2.323, 18.059], [5.993, 1.562, 19.516], [7.707, 8.248, 21.931], [9.122, 3.274, 16.218], [5.948, 5.485, 23.694], [9.493, 9.459, 20.046], [4.191, 0.268, 21.728], [10.024, 3.458, 13.757], [5.954, 9.359, 22.213], [5.945, 2.678, 23.74], [0.988, 7.2, 18.99], [4.204, 8.244, 21.923], [7.713, 9.227, 18.196], [4.198, 1.528, 23.31], [2.137, 2.523, 17.273], [4.2, 2.992, 21.915], [5.879, 4.309, 20.14], [7.702, 6.777, 23.318], [0.706, 8.248, 21.921], [0.707, 5.525, 21.729], [7.695, 2.998, 21.921], [0.62, 0.459, 19.583], [0.706, 6.781, 23.312], [2.454, 9.366, 22.214], [4.207, 5.521, 21.732], [5.815, 8.356, 18.368], [9.396, 1.552, 19.877], [4.677, 8.886, 16.31], [7.698, 1.531, 23.312], [9.458, 7.928, 23.743], [4.476, 5.06, 17.707], [7.556, 4.037, 18.096], [5.468, 8.608, 13.767], [5.516, 2.272, 12.897], [8.203, 5.43, 16.169], [2.393, 9.673, 20.056], [10.433, 5.659, 15.592], [5.396, 9.045, 11.569], [5.546, 7.484, 15.146], [0.571, 10.382, 15.787], [4.402, 5.952, 15.137], [8.178, 1.35, 10.876], [9.504, 0.972, 14.839], [9.879, 8.163, 16.25], [5.804, 3.771, 15.9], [7.151, 6.587, 14.39], [1.898, 3.853, 13.869], [0.352, 1.491, 17.736], [0.751, 7.19, 15.222], [5.544, 0.917, 16.289], [0.782, 3.989, 18.065]]}, "run_times": ["melt and quench of 2 cells with the learned potential PET-MAD, 64 runs (163 atoms): 3,437 to 7,328 s each on 4 vCPUs (AMD EPYC).", "r²SCAN relaxation, 128 runs (163 atoms): 124 to 927 s each on 16 vCPUs (AMD EPYC, Intel Xeon).", "HSE06 single point, 4 runs (163 atoms): 582 to 1,084 s each on 16 vCPUs (AMD EPYC, Intel Xeon)."]}